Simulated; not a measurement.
{"material": "amorphous Nb₀.₉Si₀.₁O₂.₄₅ on GaN", "family": "amorphous insulators on GaN and silicon carbide", "design": {"channel": "GaN", "host": "Nb", "guest": "Si", "share": 0.1, "nitrogen": 0}, "what": "one cell of amorphous Nb₀.₉Si₀.₁O₂.₄₅", "formula": "Nb26O71Si3", "method": "Quenched from the melt with the learned potential PET-MAD, which also gave the vibrations, and relaxed with its cell in r²SCAN (our DFT code). The gap with vibrations is from one snapshot, so its difference from the gap at rest is noisy. A gap is at Γ. It passes over one filled level for every 20 anions, and up to as many empty ones that are spread over fewer than ten atoms. The number of empty levels that are passed over is 1 in r²SCAN, 0 in HSE06, and in dielectric-dependent PBE0 0 at rest and 1 in the snapshot. So those four gaps may not all end on the same level. With no empty level passed over in each, and the same filled ones, the gaps would be 3.55, 4.59, 5.44 and 5.04 eV. Our DFT code is version 0.2.0, and VASP is version 6.6.1, in our patched build r10. PET-MAD gives forces in two ways, as the gradient of its energy and by a quicker direct prediction, which needn't agree with it. This cell was quenched with the gradient, and the glasses in the method's own check against measurements with the direct forces. The optical permittivity is from r²SCAN in VASP.", "check_against_measurements": {"summary": "Barriers for holes were compared with 18 photoemission values from three groups, mostly of simple oxides on GaN. A change of insulator within one group's values was 0.63 eV off, against 1.03 eV for predicting no change, but among the metal oxides alone it was hardly better than predicting no change. Barriers for electrons failed the same check (1.6 eV off, no better than no change), and oxynitrides, the interface's own dipole and the other properties are unchecked.", "properties": {"barrier for holes": {"bar": "missed, with an error in a change of 0.63 eV, where 0.5 was allowed and predicting no change gives 1.03", "least_change_taken_as_resolved": "0.65 eV"}}, "failed": {"barrier for electrons": "an error in a change of 1.63 eV, against a bar of 0.50 and 1.60 for predicting no change"}}, "known_limit": "Against 12 measured cases on GaN and SiC, ten of this method's conduction edges were within about 0.8 eV, as often high as low. MgO's was about 3 eV too low, and that of an oxide of Al and Ti 1.5 eV too high. So a change in the barrier for electrons between insulators was no better than predicting none.", "caveats": ["By our own rule, a cell is partly crystallised if its cations' strongest Bragg peak is over half a perfect crystal's. Glassy ones have 0.15 to 0.4 of it, and some lie between.", "The hybrid's gaps of these glasses can miss those of real films by about 2 eV either way. Silica's is 9.9 eV against a measured 8.9 (Afanas'ev and Stesmans, 2000), and MgO's barriers on GaN are 2.3 eV for holes and 0.1 for electrons, against a measured 1.2 and 2.8 (Supardan and colleagues, 2019)."], "quench_ps": 13.8, "partly_crystallised": false, "density_g_cm3": 3.58, "optical_permittivity_zz": 3.855, "gap_ev": {"r2scan": 3.668, "hse06": 4.592, "dielectric_dependent_pbe0": 5.444, "dielectric_dependent_pbe0_with_vibrations": 5.231}, "cations": {"Nb": {"anions_around": 5.231, "median_bond_angstrom": 1.945}, "Si": {"anions_around": 4.0, "median_bond_angstrom": 1.631}}, "largest_force_left_ev_angstrom": 0.037, "structure_from_learned_potential": {"lattice_angstrom": [[11.889, 0.0, 0.0], [0.0, 11.889, 0.0], [0.0, 0.0, 11.889]], "sites_fractional": [["O", 0.3494, 0.0009, 0.2897], ["Si", 0.4202, 0.7999, 0.7739], ["O", 0.8041, 0.6344, 0.0069], ["O", 0.9101, 0.7638, 0.8805], ["Nb", 0.69, 0.6245, 0.1092], ["O", 0.2867, 0.7088, 0.0128], ["O", 0.0967, 0.1203, 0.3823], ["Nb", 0.7208, 0.496, 0.3377], ["O", 0.6044, 0.7496, 0.075], ["O", 0.1047, 0.3023, 0.9909], ["Nb", 0.2165, 0.1312, 0.2421], ["O", 0.318, 0.1411, 0.117], ["O", 0.0841, 0.9059, 0.9217], ["O", 0.4612, 0.8729, 0.6641], ["O", 0.9683, 0.9361, 0.3445], ["Nb", 0.5932, 0.8966, 0.9918], ["Nb", 0.9543, 0.0859, 0.4138], ["Nb", 0.2207, 0.2383, 0.7538], ["O", 0.7832, 0.6077, 0.2416], ["Nb", 0.9857, 0.2124, 0.9248], ["O", 0.1765, 0.8406, 0.1225], ["O", 0.4107, 0.671, 0.7358], ["O", 0.2957, 0.8388, 0.8109], ["Nb", 0.8001, 0.2355, 0.1818], ["O", 0.0697, 0.7226, 0.2439], ["O", 0.9303, 0.8757, 0.0982], ["O", 0.739, 0.9138, 0.9611], ["O", 0.5304, 0.0432, 0.9505], ["O", 0.6342, 0.4922, 0.0544], ["O", 0.9576, 0.0399, 0.5715], ["O", 0.4295, 0.461, 0.1285], ["O", 0.8881, 0.961, 0.7768], ["Nb", 0.5041, 0.4131, 0.9946], ["O", 0.9319, 0.0763, 0.9719], ["O", 0.7729, 0.07, 0.4797], ["O", 0.5852, 0.7075, 0.557], ["O", 0.3156, 0.6502, 0.2347], ["O", 0.7177, 0.3985, 0.6803], ["O", 0.5629, 0.2578, 0.7136], ["O", 0.1482, 0.2639, 0.2037], ["Nb", 0.2312, 0.8494, 0.9591], ["Nb", 0.9234, 0.9097, 0.928], ["Nb", 0.5726, 0.3495, 0.5925], ["O", 0.1563, 0.5079, 0.1428], ["O", 0.2103, 0.577, 0.7933], ["O", 0.6214, 0.4951, 0.4724], ["O", 0.4944, 0.5051, 0.6321], ["O", 0.3489, 0.4171, 0.3463], ["Nb", 0.0588, 0.385, 0.1241], ["Nb", 0.3914, 0.1154, 0.976], ["O", 0.9187, 0.2735, 0.0834], ["O", 0.3107, 0.3594, 0.7895], ["O", 0.8706, 0.2879, 0.8467], ["O", 0.0877, 0.1594, 0.8163], ["O", 0.725, 0.3613, 0.2612], ["O", 0.4304, 0.3206, 0.5352], ["O", 0.2399, 0.2215, 0.6026], ["Nb", 0.1863, 0.6707, 0.1394], ["Nb", 0.2864, 0.3141, 0.4631], ["O", 0.5438, 0.9416, 0.1477], ["O", 0.9651, 0.4815, 0.0302], ["O", 0.9336, 0.26, 0.4703], ["Nb", 0.0989, 0.4973, 0.6886], ["O", 0.3291, 0.9593, 0.9998], ["O", 0.5932, 0.1001, 0.3336], ["O", 0.2555, 0.4801, 0.6135], ["O", 0.9772, 0.3973, 0.2686], ["Nb", 0.9538, 0.6112, 0.9376], ["O", 0.0923, 0.3527, 0.7298], ["O", 0.4458, 0.4978, 0.8821], ["O", 0.3041, 0.195, 0.3712], ["O", 0.6394, 0.3394, 0.9103], ["O", 0.8434, 0.4883, 0.4313], ["O", 0.4459, 0.2662, 0.9872], ["Si", 0.5295, 0.5877, 0.5257], ["O", 0.0229, 0.5064, 0.5536], ["O", 0.7533, 0.1404, 0.7154], ["Nb", 0.8206, 0.0183, 0.6482], ["O", 0.4363, 0.6041, 0.43], ["Nb", 0.4174, 0.538, 0.2778], ["O", 0.0768, 0.6727, 0.0047], ["O", 0.1134, 0.0237, 0.1906], ["O", 0.7005, 0.166, 0.1038], ["O", 0.72, 0.8918, 0.6189], ["O", 0.5789, 0.565, 0.2596], ["Nb", 0.0355, 0.879, 0.2098], ["Nb", 0.9829, 0.3964, 0.4292], ["Si", 0.6465, 0.1172, 0.4599], ["Nb", 0.3462, 0.5223, 0.7436], ["O", 0.5147, 0.8228, 0.8715], ["Nb", 0.5754, 0.8717, 0.5573], ["O", 0.6454, 0.2506, 0.4887], ["O", 0.9845, 0.5556, 0.7929], ["O", 0.3136, 0.1335, 0.8412], ["O", 0.5666, 0.0359, 0.5372], ["O", 0.8665, 0.137, 0.2843], ["Nb", 0.718, 0.2905, 0.7888], ["O", 0.1417, 0.3698, 0.4338], ["Nb", 0.4981, 0.9771, 0.2905], ["O", 0.5382, 0.8647, 0.3963]]}, "structure_after_r2scan": {"lattice_angstrom": [[11.864, 0.058, 0.115], [0.058, 12.034, -0.012], [0.115, -0.012, 11.812]], "sites_fractional": [["O", 0.3501, 0.0019, 0.3001], ["Si", 0.4217, 0.7973, 0.7746], ["O", 0.8029, 0.6364, 0.0099], ["O", 0.9127, 0.7664, 0.8843], ["Nb", 0.6828, 0.6265, 0.1113], ["O", 0.2847, 0.71, 0.01], ["O", 0.0997, 0.1207, 0.384], ["Nb", 0.7221, 0.4946, 0.3343], ["O", 0.6014, 0.7537, 0.0794], ["O", 0.108, 0.3002, 0.9853], ["Nb", 0.2182, 0.1303, 0.2443], ["O", 0.3266, 0.1364, 0.121], ["O", 0.0831, 0.9067, 0.9209], ["O", 0.4637, 0.868, 0.663], ["O", 0.9699, 0.9405, 0.348], ["Nb", 0.5907, 0.8971, 0.9926], ["Nb", 0.9551, 0.0893, 0.4164], ["Nb", 0.2209, 0.2412, 0.755], ["O", 0.7832, 0.6056, 0.2396], ["Nb", 0.9853, 0.2115, 0.9229], ["O", 0.1765, 0.8398, 0.1216], ["O", 0.4122, 0.6694, 0.7389], ["O", 0.2958, 0.8376, 0.8092], ["Nb", 0.8026, 0.2348, 0.1818], ["O", 0.0705, 0.7261, 0.246], ["O", 0.9306, 0.8812, 0.1025], ["O", 0.7382, 0.9136, 0.9645], ["O", 0.5325, 0.043, 0.9472], ["O", 0.6288, 0.5023, 0.0435], ["O", 0.9573, 0.0412, 0.5744], ["O", 0.431, 0.4578, 0.132], ["O", 0.8825, 0.9607, 0.78], ["Nb", 0.5022, 0.4128, 0.9941], ["O", 0.9355, 0.0773, 0.9714], ["O", 0.7732, 0.0691, 0.4806], ["O", 0.5886, 0.7044, 0.5537], ["O", 0.3123, 0.6461, 0.2335], ["O", 0.7179, 0.3939, 0.6776], ["O", 0.5591, 0.2608, 0.7163], ["O", 0.1507, 0.2597, 0.1984], ["Nb", 0.2296, 0.8541, 0.9579], ["Nb", 0.9201, 0.9094, 0.9311], ["Nb", 0.5722, 0.349, 0.5932], ["O", 0.1557, 0.5071, 0.1381], ["O", 0.2074, 0.5772, 0.7962], ["O", 0.6204, 0.4929, 0.4692], ["O", 0.4948, 0.5059, 0.6327], ["O", 0.348, 0.4207, 0.3488], ["Nb", 0.0629, 0.3835, 0.1202], ["Nb", 0.3944, 0.1174, 0.9754], ["O", 0.9212, 0.2749, 0.0818], ["O", 0.3096, 0.3622, 0.7875], ["O", 0.8685, 0.2824, 0.8441], ["O", 0.0877, 0.1599, 0.8108], ["O", 0.7229, 0.3621, 0.2548], ["O", 0.4302, 0.3251, 0.5351], ["O", 0.2414, 0.2246, 0.6028], ["Nb", 0.1846, 0.6708, 0.1353], ["Nb", 0.2876, 0.3152, 0.4627], ["O", 0.5391, 0.9462, 0.1467], ["O", 0.9678, 0.4787, 0.0256], ["O", 0.9333, 0.2589, 0.4733], ["Nb", 0.0974, 0.4987, 0.6878], ["O", 0.3266, 0.9631, 0.9945], ["O", 0.5957, 0.0995, 0.3332], ["O", 0.2534, 0.4835, 0.6133], ["O", 0.9801, 0.3923, 0.2673], ["Nb", 0.9507, 0.6101, 0.9402], ["O", 0.0924, 0.3575, 0.7354], ["O", 0.4396, 0.4965, 0.8846], ["O", 0.3084, 0.1992, 0.3683], ["O", 0.6409, 0.3399, 0.9126], ["O", 0.8421, 0.4835, 0.4285], ["O", 0.4475, 0.266, 0.9875], ["Si", 0.5305, 0.5867, 0.5252], ["O", 0.019, 0.5013, 0.554], ["O", 0.7475, 0.1376, 0.7149], ["Nb", 0.819, 0.0166, 0.6492], ["O", 0.4366, 0.6049, 0.4308], ["Nb", 0.416, 0.5392, 0.2789], ["O", 0.0724, 0.6704, 0.0091], ["O", 0.1195, 0.021, 0.1941], ["O", 0.7076, 0.1631, 0.1033], ["O", 0.7223, 0.8896, 0.6157], ["O", 0.5793, 0.5661, 0.2557], ["Nb", 0.0363, 0.8805, 0.2128], ["Nb", 0.9826, 0.3932, 0.4296], ["Si", 0.6456, 0.1143, 0.4611], ["Nb", 0.3439, 0.5234, 0.7453], ["O", 0.5144, 0.8224, 0.8722], ["Nb", 0.5791, 0.8678, 0.5548], ["O", 0.643, 0.2466, 0.4897], ["O", 0.9819, 0.5605, 0.7919], ["O", 0.3144, 0.1398, 0.8429], ["O", 0.5661, 0.0317, 0.537], ["O", 0.8693, 0.1396, 0.2867], ["Nb", 0.7166, 0.2877, 0.7879], ["O", 0.1413, 0.3663, 0.4333], ["Nb", 0.499, 0.9789, 0.2938], ["O", 0.5433, 0.8638, 0.3937]]}, "run_times": ["r²SCAN and HSE06 on the channel's crystal in our DFT code (4 atoms): 11 s on 16 vCPUs (Intel Xeon).", "melt and quench of the insulator on the channel with PET-MAD, 10 runs (284 atoms): 726 to 4,429 s each on 16 vCPUs (AMD EPYC, Intel Xeon).", "r²SCAN relaxation of the stack in our DFT code, 10 runs (374 atoms): 495 to 721 s each on 16 vCPUs (AMD EPYC).", "melt, quench and vibrations of the glass with PET-MAD, on its energy's gradient, 6 runs (100 atoms): 3,051 to 4,441 s each on 4 vCPUs (AMD EPYC).", "r²SCAN relaxation of the glass in our DFT code, 6 runs (100 atoms): 142 to 610 s each on 16 vCPUs (AMD EPYC, Intel Xeon).", "levels of the glass in our DFT code, once with HSE06 and twice with dielectric-dependent PBE0, 6 runs (100 atoms): 265 to 625 s each on 16 vCPUs (AMD EPYC, Intel Xeon)."]}